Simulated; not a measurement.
{"formula": "KSrAs", "space_group": "Pnma", "property": "orbital make-up of the electronic states", "method": {"name": "r²SCAN+rVV10, with Löwdin's projections of the states", "program": "our DFT code", "known_error": "In our tests on 61 crystals, our DFT code and VASP agreed within 0.05 eV on a centre and 1 point on a share nine times in ten, but another choice of orbitals often changes a share by 10 to 60% of itself, and typically moves a centre by 0.1 eV, or by 0.3 for an early metal's d and 0.7 for a metal's p."}, "notes": ["Our DFT code projects the states on free atoms' orbitals, made orthogonal by Löwdin's method, and our own script averages over energy, so counts and shares are approximate.", "A shell's centre is the mean energy of the middle 80% of its filled states, over all its element's atoms, and its marks are the means around their 10% and 90% points. Its count includes its share of the bonds, so a formally empty shell has one too.", "Energies are from the valence-band top, and states are counted down to −17 eV. A shell may have gaps between its marks, so its centre is a mean and needn't be a level. Weight in a distant band can pull a mark far out, and the centre too.", "The shares of the highest filled and the lowest empty state are means over any states that are degenerate with them. Those within 0.3 eV can differ, since a flatter band nearby can outweigh that state.", "The empty d shell of Sr is projected on for the shares, and not for the counts.", "The d shell of Sr is wide enough to take in part of the neighbours' states, so its weight in the filled states can be too high.", "The remaining notes are on the crystal's structure and ground state.", "The gap in r²SCAN+rVV10 is typically 20 to 30% too narrow, by our tests."], "caution": "Some of these results are doubtful; see the notes after them.", "structure": {"cell": {"a": 8.516, "b": 5.184, "c": 9.069}, "sites": [["K", "4c", 0.0139, 0.25, 0.1745], ["Sr", "4c", 0.1538, 0.25, 0.5854], ["As", "4c", 0.2866, 0.25, 0.9031]], "relaxed_in": "r²SCAN+rVV10", "starting_structure": "a calculated one from the Open Quantum Materials Database"}, "values": {"filled_shells": {"K 3p": {"electrons_per_atom": 6.0, "centre_eV": -14.28, "lower_mark_eV": -14.3, "upper_mark_eV": -14.2}, "As 4s": {"electrons_per_atom": 1.8, "centre_eV": -8.57, "lower_mark_eV": -8.7, "upper_mark_eV": -8.5}, "As 4p": {"electrons_per_atom": 4.9, "centre_eV": -0.49, "lower_mark_eV": -1.3, "upper_mark_eV": -0.1}}, "shares_within_0.3_eV_of_the_valence_band_top_percent": {"As 4p": 80, "Sr 4d": 15, "the rest": 5}, "shares_within_0.3_eV_of_the_conduction_band_bottom_percent": {"As 4s": 26, "Sr 4d": 6, "As 4p": 4, "the rest": 63}, "shares_of_the_highest_filled_state_percent": {"As 4p": 91, "Sr 4d": 5, "the rest": 4}, "shares_of_the_lowest_empty_state_percent": {"As 4s": 29, "Sr 4d": 3, "the rest": 68}}, "ground_state": {"method": "r²SCAN+rVV10", "program": "our DFT code", "energy_above_hull_meV_per_atom": 0, "magnetic_order": "none"}, "notes_on_the_results": {"notes": ["The highest energy at which K 3p holds most of the states is −14.21 eV, and the next band begins 5.30 eV above that.", "The rest of the states lies in shells that aren't named, such as most elements' outer s, or in no orbital, as between the atoms. At the conduction-band bottom it is so large that the named shells are a poor description. Most metals' empty p shells aren't projected on, so their neighbours' counts and shares take in part of that weight.", "The remaining notes are on the crystal's structure and ground state.", "Only estimates put some other structures of this formula higher, so one may still be lower. They rest partly on stored DFT results in our DFT code's r²SCAN and our DFT code's r²SCAN+rVV10, shifted by a fit to the scale of our DFT code's r²SCAN+rVV10, and partly on a structure that a learned potential relaxed, and DFT didn't."]}, "run_times": {"this_property": ["Our DFT code, r²SCAN+rVV10 single point with density of states, 2 runs (12 atoms, 45 k-points, 462-point k-mesh for the density of states): 21 to 27 s each on 16 vCPUs (AMD EPYC).", "Of these, the runs added for the analysis of the shells (methods run: r²SCAN+rVV10) used 7.2 vCPU-minutes.", "Of these, the runs added for the analysis of the band edges (methods run: r²SCAN+rVV10) used 5.6 vCPU-minutes.", "A calculation may also rest on runs that weren't added for it."]}}